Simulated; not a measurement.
{"formula": "La2O2S", "space_group": "P6_3/mmc", "property": "electric field gradients and quadrupole couplings", "method": {"name": "r²SCAN", "program": "dft", "known_error": "In our tests on 74 crystals, 83 quadrupole couplings of various elements lay typically 10% from the measured ones, and within 25% four times in five, though small ones can be far off."}, "notes": ["The gradients are for atoms at rest. Vzz is the tensor's principal value of largest size. A coupling is the size of eQVzz/h, for the isotope's tabulated quadrupole moment Q (Stone, IAEA, INDC(NDS)-0833, 2021).", "The remaining notes are on the crystal's structure and ground state.", "The gap in r²SCAN is typically 20 to 30% too narrow, by our tests."], "structure": {"cell": {"a": 4.04, "c": 14.154}, "sites": [["La", "4f", "1/3", "2/3", 0.1084], ["O", "4f", "1/3", "2/3", 0.5632], ["S", "2b", 0, 0, 0.25]], "relaxed_in": "r²SCAN", "starting_structure": "a calculated one from the Alexandria database"}, "values": {"sites": {"La": {"Vzz_1e21_V_per_m2": -0.06, "asymmetry": 0.0, "Vzz_axis": "along c (towards a neighbouring O)", "isotope": "139La", "quadrupole_coupling_size_MHz": 0.299, "highest_NQR_line_MHz": 0.064}, "O": {"Vzz_1e21_V_per_m2": -0.96, "asymmetry": 0.0, "isotope": "17O", "quadrupole_coupling_size_MHz": 0.597, "highest_NQR_line_MHz": 0.179}, "S": {"Vzz_1e21_V_per_m2": 1.58, "asymmetry": 0.0, "isotope": "33S", "quadrupole_coupling_size_MHz": 2.66, "highest_NQR_line_MHz": 1.33}}}, "ground_state": {"method": "r²SCAN", "program": "dft", "energy_above_hull_meV_per_atom": 29, "magnetic_order": "none"}, "notes_on_the_results": {"notes": ["The remaining notes are on the crystal's structure and ground state.", "The crystal lies 29 meV per atom above another structure of this formula, a measured one (COD 2106402) in space group P-3m1."]}, "run_times": {"this_property": ["r²SCAN single point with electric field gradients (10 atoms, 243 k-points): 7 s on 4 vCPUs (AMD EPYC)."]}}